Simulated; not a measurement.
{"formula": "Ba3InRu2O9", "space_group": "P-3m1", "property": "orbital make-up of the electronic states", "method": {"name": "r²SCAN, with Löwdin's projections of the states", "program": "our DFT code", "known_error": "In our tests on 61 crystals, our DFT code and VASP agreed within 0.05 eV on a centre and 1 point on a share nine times in ten, but another choice of orbitals often changes a share by 10 to 60% of itself, and typically moves a centre by 0.1 eV, or by 0.3 for an early metal's d and 0.7 for a metal's p."}, "notes": ["Our DFT code projects the states on free atoms' orbitals, made orthogonal by Löwdin's method, and our own script averages over energy, so counts and shares are approximate.", "A shell's centre is the mean energy of the middle 80% of its filled states, over all its element's atoms, and its marks are the means around their 10% and 90% points. Its count includes its share of the bonds, so a formally empty shell has one too.", "What a shell has below the lowest energy that is counted, as in the 2s bands of N, O and F, is left out, so its count can be short.", "Energies are from the Fermi level, and states are counted down to −12 eV, or −17 for Ba 5p and In 5s. A shell may have gaps between its marks, so its centre is a mean and needn't be a level. Weight in a distant band can pull a mark far out, and the centre too.", "Densities of states are of both spins, and are converged to about 5%, except beside narrow peaks and in dips. Those at the Fermi level are averaged over about 0.1 eV, so beside a steep edge they take in its tail.", "The rest of the states lies in shells that aren't named, such as most elements' outer s, or in no orbital, as between the atoms. Most metals' empty p shells aren't projected on, so their neighbours' counts and shares take in part of that weight.", "The empty d shell of Ba is projected on for the shares, and not for the counts.", "The d shell of Ba is wide enough to take in part of the neighbours' states, so its weight at the Fermi level can be too high.", "These states are calculated without spin–orbit coupling, which would split Ba 5p and In 5p.", "The remaining notes are on the crystal's structure and ground state.", "Without a U, r²SCAN can turn an insulating oxide or halide with moments into a metal.", "r²SCAN can give a metal moments that are too large, or that the real one lacks, and can choose the wrong order."], "caution": "The crystal's structure or ground state is in some doubt; see the notes after the results.", "structure": {"cell": {"a": 5.76, "c": 7.071}, "sites": [["Ba", "1a", 0, 0, 0], ["Ba", "2d", "1/3", "2/3", 0.3323], ["In", "1b", 0, 0, 0.5], ["Ru", "2d", "1/3", "2/3", 0.8371], ["O", "3e", 0.5, 0, 0], ["O", "6i", 0.1737, 0.8263, 0.6772]], "relaxed_in": "r²SCAN", "starting_structure": "a calculated one from the Alexandria database"}, "values": {"filled_shells": {"Ba 5p": {"electrons_per_atom": 5.9, "centre_eV": -11.8, "lower_mark_eV": -12.1, "upper_mark_eV": -10.4}, "In 5s": {"electrons_per_atom": 0.5, "centre_eV": -7.45, "lower_mark_eV": -7.9, "upper_mark_eV": -5.6}, "In 5p": {"electrons_per_atom": 0.7, "centre_eV": -5.32, "lower_mark_eV": -8.7, "upper_mark_eV": -2.5}, "Ru 4d": {"electrons_per_atom": 5.7, "centre_eV": -4.34, "lower_mark_eV": -6.9, "upper_mark_eV": -0.7}, "O 2p": {"electrons_per_atom": 5.0, "centre_eV": -3.59, "lower_mark_eV": -6.4, "upper_mark_eV": -1.7}}, "states_at_the_fermi_level_per_eV_per_atom": 0.2, "mean_states_per_eV_per_atom_in_ranges_from_the_fermi_level": {"−1.5 to 0 eV": 0.26, "−0.3 to 0 eV": 0.22, "0 to 0.3 eV": 0.17, "0 to 1.5 eV": 0.26}, "shares_at_the_fermi_level_percent": {"Ru 4d": 64, "O 2p": 30, "Ba 5d": 3, "the rest": 2}, "states_at_the_fermi_level_per_eV_per_atom_of_its_element": {"Ba 5d": 0.031, "In 5s": 0.002, "In 5p": 0.009, "Ru 4d": 0.96, "O 2p": 0.099}}, "ground_state": {"method": "r²SCAN", "program": "our DFT code", "energy_above_hull_meV_per_atom": 18, "magnetic_order": "antiferromagnetic"}, "notes_on_the_results": {"notes": ["Within 1.5 eV of the Fermi level the density of states, per eV and atom and averaged over about 0.1 eV, is highest (0.64) at +0.95 eV. It stays above half of that from +0.78 to +1.13 eV. Within 1.5 eV of the Fermi level it is lowest (0.010) at −0.40 eV.", "The remaining notes are on the crystal's structure and ground state.", "The crystal lies 18 meV per atom above another structure of this formula, a measured one (COD 1528017) in space group P6_3/mmc.", "The ground state leaves out spin–orbit coupling, which is strong on Ru, and can change or remove the moments, and with them the order and any gap."]}, "run_times": {"this_property": ["Our DFT code, r²SCAN single point with density of states, 2 runs (30 atoms, 147 k-points, 845-point k-mesh for the density of states, spin-polarised): 48 to 71 s each on 16 vCPUs (AMD EPYC).", "Of these, the runs added for the analysis of the shells (methods run: r²SCAN) used 19 vCPU-minutes.", "Of these, the runs added for the analysis of the Fermi level (methods run: r²SCAN) used 13 vCPU-minutes.", "A calculation may also rest on runs that weren't added for it."]}}